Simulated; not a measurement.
{"property": "binding energies and charge levels of a defect pair", "host": "bixbyite In₂O₃", "formula": "In2O3", "space_group": "Ia-3", "defect": "Si on a site of In next to W on a site of In", "symbol": "Si_In–W_In", "method": "The defects' values and the gaps are calculated by DFT, and not measured. The main ones are the hybrid HSE06's, with PBE0's and r²SCAN's beside them where those were obtained. The program is the DFT code, a plane-wave PAW code, at 420 eV, with one mean-value k-point in each supercell. In every functional the cell is held at r²SCAN's lattice, and the host's sites and the distances between them are r²SCAN's. At each charge r²SCAN relaxed many starts in the small cell (sites, bonds made or broken, spins and random moves), and the best of those in the main cell. HSE06 then relaxed the best few at the charges that might be stable, with further starts where a carrier might settle on one atom. PBE0, whose gap is wider, relaxed HSE06's lowest states again. Charged cells have Kumagai and Oba's correction (Phys. Rev. B 89, 195205), by our own code, with the static permittivity. Band edges are the perfect crystal's in the same functional, a hybrid's from a coarse mesh plus r²SCAN's change to a fine one, and they aren't shifted to the measured gap. As a check of the size, r²SCAN's lowest structures were relaxed again in the large cell. There is no spin–orbit coupling, dispersion term or vibrational energy. Each run's spin is collinear and fixed. Open shells with no net spin were tried only on dangling bonds in a covalent crystal, or where some moments had turned over by themselves. Holes on separate anions were mostly tried only with parallel spins, so their net spin is undecided.", "known_error": "Against 60 measured levels of pairs, most of them in Si and none a deep one in an oxide, this method's HSE06 missed by 0.09 eV on average and by at most 0.42, so close levels or spins may be in the wrong order, and 14 of the 60 came out metastable or at or beyond a band's edge. Against 18 measured binding energies HSE06 missed by 0.21 eV on average and by at most 0.74, nearly always binding too strongly. Other functionals' values weren't checked against measurements. Levels in wide-gap oxides and nitrides are probably less sure, since they move with the share of exact exchange. The large cell moved about 95% of r²SCAN's levels and bindings by 0.09 eV or less, though it tends to move a layered host's further. Searching 61 defects again, with three times the random moves, found a lower state in HSE06 for 5 of them, by 0.2 to 0.5 eV, and at 7 of 183 stable charges.", "definitions": "The two parts are nearest neighbours of their kinds of site, and an interstitial lies beside its partner or on an atom beside it. A binding energy is the separate parts' energy less the pair's, so it's positive where they attract. At a fixed charge the parts share it in the cheapest way that their counted states allow, which may leave a hole (h⁺) or an electron (e⁻) to the crystal. At a given Fermi level each has its own stable charge, and electrons come and go at that level. A neutral defect is the lowest of its neutral state and its charged ones with their carriers given to the crystal, at the band's edge or self-trapped. Each charge has the lowest sites, shape and spin that were found for it, so a level may join states on unlike sites. Levels are thermodynamic. Stable charges, structures and unlabelled values are HSE06's. A level at or just beyond an edge is of a localised state, and may lie inside the real gap, above all where HSE06's is too narrow. Another functional's values are for the same charges, from its own valence band, and may lie outside its own gap. They're left out where no such state was obtained in it, or its lowest isn't counted. A state isn't counted if a carrier has over 30% of its weight spread on the far half of the atoms, so shallow, hydrogen-like levels are missing, and such a donor or acceptor shows as charged across the gap. Nor is one in which the host breaks down at an extreme charge, by joining its anions with more holes than the parts bring or by further atoms leaving their sites, though most that have a milder charge's shape do count, as do most pairs with v_O at +2. Such states weren't searched in full. A state's energy is its cell's less the perfect cell's, with its electrons exchanged at the valence band's top and no reservoir for its atoms. Its nearest atoms are in Å from its middle. An atom's moment is the spin in its share of the cell, which can be a neighbour's dangling bond's. A small v is a vacancy.", "band_gap_eV": {"HSE06": 2.6, "PBE0": 3.3, "r2SCAN": 1.66}, "binding_energies": {"at_fixed_charge": [{"reaction": "Si_In(+1) + W_In(+3) → Si_In–W_In(+4)", "binding_eV": {"HSE06": -0.05, "PBE0": -0.04, "r2SCAN": -0.19, "r2SCAN_in_the_large_cell": -0.22}}], "by_fermi_level_in_HSE06": [{"fermi_level": "the host's own trapped hole's", "reaction": "Si_In(+1) + W_In(+3) → Si_In–W_In(+4)", "binding_eV": {"HSE06": -0.05}}, {"fermi_level": "mid-gap", "reaction": "Si_In(+1) + W_In(+3) → Si_In–W_In(+4)", "binding_eV": {"HSE06": -0.05}}, {"fermi_level": "the conduction band's bottom", "reaction": "Si_In(+1) + W_In(+3) → Si_In–W_In(+4)", "binding_eV": {"HSE06": -0.05}}], "between_neutral_defects_in_HSE06": {"binding_eV": {"HSE06": -0.05}, "with_their_carriers_in_the_crystal": ["Si_In–W_In(+4)", "Si_In(+1)", "W_In(+3)"]}}, "stable_charges_in_HSE06": [4], "charge_transition_levels": [], "parts_alone": {"Si_In": {"stable_charges_in_HSE06": [1], "charge_transition_levels": []}, "W_In": {"stable_charges_in_HSE06": [3], "charge_transition_levels": [], "levels_at_or_just_beyond_an_edge_in_HSE06": [{"transition": "(+3/+2)", "above_valence_band_eV": {"HSE06": 2.62, "PBE0": 3.0, "r2SCAN": 1.94}, "below_conduction_band_in_HSE06_eV": -0.01, "below_conduction_band_in_PBE0_eV": 0.31}]}}, "states": [{"method": "HSE06", "charge": 4, "stable_for_fermi_levels_eV": [0.0, 2.6], "net_spin_μB": 0, "structure": "One Si lies 0.51 Å from a 6-fold site of In, with 4 O at 1.64 to 1.69 Å. One W lies on a 6-fold site of In, with 6 O at 1.81 to 2.04 Å. Those two atoms are 3.88 Å apart. Of the host's other atoms, these have drawn apart: O–In from 2.21 to 2.93 Å.", "energy_eV": {"HSE06": 169.168}, "of_which_Kumagai_Oba_correction_eV": 1.898, "nearest_atoms": ["Si 1.21 -0.02 -1.52", "W -1.21 0.02 1.52", "O 1.92 -0.66 -0.18", "O 2.44 0.77 -2.28", "O 0.46 -1.21 -2.43", "O 0.03 1.16 -1.74", "O -0.04 1.34 1.10", "O -0.67 -1.29 0.35", "O 0.01 -0.74 2.83", "O -2.45 0.78 0.23", "O -2.56 -1.19 2.37", "O -2.09 1.32 2.82"], "next_state_found": {"method": "HSE06", "higher_by_eV": {"HSE06": 0.21}, "net_spin_μB": 0, "structure": "One Si lies 0.58 Å from a 6-fold site of In, with 4 O at 1.65 to 1.71 Å. One W lies on a 6-fold site of In, with 6 O at 1.82 to 2.13 Å. Those two atoms are 3.94 Å apart."}}, {"method": "HSE06", "charge": 3, "stable_for_fermi_levels_eV": null, "net_spin_μB": 1, "structure": "One Si lies 0.35 Å from a 6-fold site of In, with 4 O at 1.67 to 1.72 Å. One W lies on a 6-fold site of In, with 6 O at 1.88 to 2.21 Å. Those two atoms are 3.56 Å apart. Its largest moments, in μB, are 0.75 on W.", "energy_eV": {"HSE06": 172.454}, "of_which_Kumagai_Oba_correction_eV": 0.995}], "search": {"charges_tried": [2, 3, 4, 5], "r2SCAN_relaxations_in_the_small_cell": 247, "r2SCAN_relaxations_in_the_main_cell": 21, "HSE06_relaxations": 8}, "host_crystal": {"lattice": "relaxed in r²SCAN", "primitive_cell_Å": ["5.0785 5.0785 5.0785", "5.0785 -5.0785 -5.0785", "-5.0785 5.0785 -5.0785"], "atoms_Å": ["In 0.0000 0.0000 0.0000", "In 0.0000 5.0785 0.0000", "In 0.0000 0.0000 -5.0785", "In 5.0785 0.0000 0.0000", "In -2.1945 5.0785 -2.5393", "In 7.2731 0.0000 -2.5393", "In 2.1945 0.0000 -2.5393", "In 2.8840 5.0785 -2.5393", "In 2.5393 2.8840 0.0000", "In 2.5393 2.1945 -5.0785", "In 7.6178 2.1945 0.0000", "In -2.5393 2.8840 -5.0785", "In 0.0000 2.5393 -7.2731", "In 5.0785 2.5393 2.1945", "In 5.0785 2.5393 -2.8840", "In 0.0000 2.5393 -2.1945", "O 0.9685 1.4232 -3.7361", "O 4.1100 3.6553 -1.3424", "O -0.9685 3.6553 -3.7361", "O 6.0471 1.4232 -1.3424", "O 0.9685 8.7339 -1.3424", "O 4.1100 -3.6553 -3.7361", "O -0.9685 6.5017 -1.3424", "O 6.0471 -1.4232 -3.7361", "O 1.3424 6.0471 -3.6553", "O 3.7361 -0.9685 -1.4232", "O 1.3424 4.1100 -1.4232", "O 3.7361 0.9685 -3.6553", "O 3.7361 6.0471 3.6553", "O 1.3424 -0.9685 -8.7339", "O 3.7361 4.1100 1.4232", "O 1.3424 0.9685 -6.5017", "O 1.4232 6.4210 0.9685", "O 3.6553 -1.3424 -6.0471", "O 3.6553 6.4210 -0.9685", "O 1.4232 -1.3424 -4.1100", "O 3.6553 3.7361 -4.1100", "O 1.4232 1.3424 -0.9685", "O 1.4232 3.7361 -6.0471", "O 3.6553 1.3424 0.9685"], "static_permittivity_in_r2SCAN_xx_yy_zz": [10.5, 10.5, 10.5], "supercells": {"small": {"atoms": 80, "nearest_image_Å": 10.2}, "main": {"atoms": 160, "nearest_image_Å": 14.4, "matrix": [[-1, 1, 0], [-1, -1, -2], [-1, -2, -1]], "k_point": [-0.02, 0.52, -0.25]}, "large": {"atoms": 320, "nearest_image_Å": 17.6}}}, "notes_on_the_results": {"notes_with_values_in_HSE06_unless_they_name_another_method": ["In HSE06 the host traps a hole by itself, 0.11 eV from the band's edge, so a further one that a defect holds no more than 0.05 eV deeper isn't counted."]}, "run_times": ["search of many r²SCAN relaxations, four at a time, in the small cell, 8 runs (80 atoms): 819 to 3,166 s each on 16 vCPUs (AMD EPYC).", "r²SCAN relaxation, in the main cell, 22 runs: 64 to 424 s each on 8 vCPUs (AMD EPYC).", "HSE06 band edges, in the primitive cell (40 atoms): 15 s on 32 vCPUs (AMD EPYC).", "r²SCAN band edges, in the primitive cell, 2 runs (40 atoms): 7 to 12 s each on 32 vCPUs (AMD EPYC).", "HSE06 relaxation, in the main cell, 9 runs: 6 to 32 s each on one H100.", "r²SCAN relaxation, in the large cell: 54 s on 32 vCPUs (AMD EPYC).", "r²SCAN relaxation, in the large cell: 7 s on one H100.", "PBE0 relaxation, in the main cell, 2 runs: 7 s each on one H100.", "PBE0 band edges, in the primitive cell (40 atoms): 12 s on 32 vCPUs (AMD EPYC)."]}